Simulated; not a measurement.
{"formula": "K2Sn(NH2)6", "space_group": "R-3", "property": "point defect", "of": {"defect": "N vacancy"}, "method": {"name": "r²SCAN supercell at one k-point, searched from several starting structures in PBEsol, corrected for its size, and set against HSE06's band edges", "program": "VASP 6.6.1, with our DFT code for the band edges and the permittivity, and pydefect 0.10.1 for the correction", "known_error": "Seven anion vacancies' levels were 0.6 eV from measured ones on average; formation energies were 0.5 eV off for Schottky and Frenkel pairs, nearly all in halides, and a like calculation of neutral oxygen vacancies was 0.8 eV off."}, "notes": ["Charges from +3 to −1 were calculated, in a supercell of 84 atoms whose images lie 9.9 Å apart. There, at one mean-value k-point, away from Γ, VASP relaxed 15 defect structures with PBEsol, and then, with r²SCAN, the best at each charge that the defect held. A relaxation stops, often at its first step in the second functional, once it is predicted to gain under 4 meV more in the first or 8 meV in the second, and that gain is counted. One that runs out of steps may have up to 50 meV left. The size correction (after Kumagai and Oba) uses a static permittivity of 4.7 to 5.3 by axis.", "The remaining notes are on the crystal's structure and ground state.", "The gap in r²SCAN is typically 20 to 30% too narrow, by our tests."], "caution": "Some of these results are doubtful; see the notes after them.", "values": {"host_band_gap_eV": 3.84, "stable_charges": [1, 0], "further_charges_may_be_stable": true, "transition_levels": [{"charges": "+1/0", "above_valence_band_eV": null, "below_conduction_band_eV": null}], "formation_energy_with_fermi_level_at_valence_band_top_eV": {"+1": -1.33, "0": null, "-1": 5.18}, "formation_energy_with_fermi_level_in_mid_gap_eV": 0.59, "growth_for_these_energies": {"chemical_potentials_from_elements_at_0_K_eV": {"N": -0.33}, "in_equilibrium_with": ["solid K₆Sn₂₅ from the Materials Project", "solid K(NH₃)₂NH₂ from the Materials Project", "solid KSn from the Materials Project"]}, "unpaired_electrons": {"+1": 0, "0": 1}}, "structure": {"cell": {"a": 6.317, "c": 20.026}, "sites": [["K", "6c", 0, 0, 0.178], ["Sn", "3a", 0, 0, 0], ["N", "18f", 0.003, 0.2795, 0.0657], ["H", "18f", 0.0421, 0.7636, 0.2957], ["H", "18f", 0.0692, 0.5534, 0.2584]], "relaxed_in": "r²SCAN", "starting_structure": "a calculated one from the Materials Project"}, "ground_state": {"method": "r²SCAN", "program": "our DFT code", "energy_above_hull_meV_per_atom": 0, "magnetic_order": "none"}, "notes_on_the_results": {"notes": ["Aligned by the mean electrostatic potential, HSE06's valence-band top lies 0.60 eV below r²SCAN's, and its conduction-band bottom 0.27 eV above r²SCAN's, whose gap is 2.96 eV with the supercell's settings. These values leave out spin–orbit coupling, which hardly changes the ground state's gap. Unless it is said below, a deep level stays put while those edges move, so its depth changes by that edge's shift.", "It isn't known whether the defect can turn negative.", "At a charge of +1, one H atom nearby moves 2.9 Å away from the site, and then has 1 N at 1.03 Å. At a charge of 0 the defect has the localised electron. 39% of its orbital is on one Sn, with 49% in all on four N nearby. The Sn's 5 bonds to N, of 2.10 to 2.16 Å, lengthen by between 0.06 and 0.15 Å. The Sn moves 0.37 Å relative to those neighbours.", "At a charge of −1 it or the atoms near it can rearrange, but the best such structure that was found misses being stable by 0.11 eV where it comes nearest: one H atom nearby moves 2.7 Å away from the site, and then has 1 N at 1.02 Å, while 2 other H atoms move 1.7 to 1.9 Å towards the site.", "By these energies the crystal can't form from H₂ and N₂ at 1000 K and 1 bar (−0.71 eV for H and −1.03 eV for N), so the growth that needs the least of those gases is taken, whether or not it is the best.", "The following capture's numbers are only for information, and aren't settled, since the energy of one of its two charges isn't. At a charge of 0 the defect can capture a hole from the valence-band top, which frees 2.57 eV. The atoms then move, by 5.8 amu^½ Å in mass-weighted distance, and give 1.61 eV to phonons, so the emission peaks at 0.95 eV. Of that relaxation, 0.44 eV is the correction for the cell's size, mostly for the ions' polarisation beyond it. The motion and its forces are only those within the cell. By the forces that set off that motion, the phonons' mean energy is 49 meV, and so the Huang–Rhys factor is 33. That makes the band 0.66 eV wide at half its height in the cold, and 0.77 eV at 300 K. The two states' parabolas cross 0.14 eV up, which is the classical barrier to capture without light. Any error in HSE06's gap passes into these energies.", "At a charge of 0 the electron is loosely trapped. In our tests such ones came out up to 1.1 eV deeper than in HSE06, so that charge's energy and levels aren't settled.", "These numbers aren't settled, and are only for information. With the Fermi level at the valence-band top, the formation energy came out at 1.23 eV at a charge of 0. A localised carrier's energy is from an orbital of the distorted cell without it, and moves with its band edge from r²SCAN to HSE06. Counted from the valence-band top, the runs put the level (+1/0) at 2.57 eV.", "With the Fermi level less than 1.33 eV above the valence-band top its energy is below zero, so it would form until it had pushed the Fermi level back.", "Only the nearest neighbours are listed, so longer bonds may be left out. HSE06 often makes so wide a gap too narrow, by a few tenths of an eV or, in the widest, by over 2 eV, so levels may lie further from one edge or both than is given, and one just inside the true gap may be missed. The edges' error also passes into the formation energies of charged states, and of those with a shallow or localised carrier."]}, "run_times": {"this_property": ["Our DFT code, r²SCAN single point (21 atoms, 50 k-points): 6 s on 4 vCPUs (AMD EPYC).", "Our DFT code, HSE06 single point (21 atoms, 50 k-points): 31 s on 16 vCPUs (AMD EPYC).", "Our DFT code, r²SCAN single point with band energies (21 atoms, 98 k-points, bands at 4 k-points): 9 s on 4 vCPUs (AMD EPYC).", "Our DFT code, r²SCAN DFPT Γ-point phonons, permittivity and Born charges with their ground state (21 atoms, 81 k-points, further k-points of its own for the field's response): 32 s on 16 vCPUs (AMD EPYC).", "pydefect, finite-size charge corrections, 19 runs: 2 to 4 s each on 4 vCPUs, summing to 50 s.", "Its runs, timed or not, include those on the perfect crystal, and any on an element, but not those behind its hull of competing phases."]}}